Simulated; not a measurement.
{"what": "The passage of one Fe atom through monolayer 1H-MoS₂ with Nb in place of one Mo.", "series": ["Metals through monolayer 1H-MoS₂ with Nb in place of one Mo (the metal changes)", "Fe through openings in monolayer 1H-MoS₂ (the opening changes)"], "method": "Plane-wave PAW DFT in our DFT code, with a smooth cutoff about 510 eV, Gaussian smearing of 0.01 eV, a dipole correction and a search for lower electronic states at each minimum and top. Structures, and every value that names no other method, are from r²SCAN+rVV10 on Γ alone, at its own lattice constant. The values of HSE06+rVV10, rev-vdW-DF2, RPBE are single points at those structures, and not their own minima or saddles. HSE06's rVV10 has our DFT code's own fitted damping. RPBE has no dispersion. Each value under energies includes the change that r²SCAN+rVV10 gave on a Γ-centred 3×3 k-mesh. The periodic cell is neutral, with one guest, and the sheet free-standing, with no substrate, metal film or field. Energies are static, with no zero-point or thermal terms, and with collinear spin and no spin–orbit coupling.", "search": "The learned potential PET-MAD-S 1.6 proposed the structures: it dropped the atom on up to ten spots of each face (or of one, where they're alike) and put it at 16 random places in the sheet, all within 2.4 Å of the defect's middle, and relaxed 14 ways through, of which 2 had their minima relaxed in DFT. The minima and tops given here were then relaxed in r²SCAN+rVV10, with every atom free and the cell fixed, the tops by a climbing elastic band. The atom was also dropped into the widest channel in r²SCAN+rVV10 itself. The path is the lowest over all those hops, which may be joined through copies by symmetry. Hops that looked far lower than the highest weren't climbed. No path was tried on which the atom stays behind in place of one of the sheet's, so a lower route may exist. The landings and the path were chosen on the coarser k-mesh. In choosing the deepest minimum, one more within 0.15 eV of the lowest was also compared on the finer one.", "lab_check": "The barriers are unchecked, as we found no measured one for a metal's passage through a known opening. Against related measurements, mostly on supported sheets or bulk crystals, r²SCAN+rVV10 missed two of our marks. Taking a top under the free atom's energy plus 0.3 eV as passable, it gave 4 of 5 reported outcomes (3 of them inferred with DFT's help), but not the only one that was blocked, Au at bilayer silica. For K on graphene it gave a binding 46% (0.46 eV) stronger, and a height just over 7% lower, than those on graphite, against marks of 25% and 7%. It met our marks on 6 bond lengths in graphene's holes (1.2% off on average; 4 are EXAFS fits of N-doped carbon powders) and on adatoms' sites and magnetism (5 of 6 right, but not Co's site).", "known_errors": "The search can miss a lower path or minimum. A second one, with other random starts and twice the effort, moved 5 of 58 random cases' barriers by over 0.1 eV: one down by 0.4 eV (53%), and four up by 8 to 14%. Another learned potential led DFT to a barrier over 0.1 eV lower in 2 of 27 (by 4 to 5%), and to such a deeper minimum in 1 of 28 (by 7% of its binding). Cells about twice as large moved 10 barriers by 0.05 eV on average (1.5% of their mean, but 45% of the smallest), and their binding energies by up to 7%, though the cases that depend most on the k-mesh weren't among them. In 4 cases VASP, on the same structures, differed by up to 0.02 eV in the barrier (at most 8%) and up to 0.13 eV in the binding energy (29% of that one).", "definitions": "A minimum counts if the guest has pulled none of the sheet's atoms from its place and lies within 3.2 Å of the defect's axis, or else only where no other was found. A landing is the lowest such one that an atom dropped from that side relaxed into, which can lie within the sheet, or at which the proposed paths stopped at over 2.1 Å from the middle on that side, if the way from there has the same top. A barrier is the path's top over that landing, so it leaves out the energy to get away again afterwards. The binding energy is the free atom's and the empty sheet's, less that of the deepest minimum that counts, which needn't lie on the path. A height is over the sheet's middle plane, as that lies about the atom. The solid metal is bcc Fe.", "empty_sheet": {"cell": "Mo26S54Nb1", "unstrained_lattice_constant_A": 3.172, "faces_are_alike": true, "widest_straight_channel_radius_to_the_nuclei_A": 1.82, "cell_moment_muB": {"r²SCAN+rVV10": 1.0, "HSE06+rVV10": 1.0, "rev-vdW-DF2": 1.0, "RPBE": 1.0}, "highest_filled_and_lowest_empty_level_from_the_upper_vacuum_eV": {"r²SCAN+rVV10": [-6.12, -5.98], "HSE06+rVV10": [-6.37, -6.03]}, "about": "This is the lowest form that was found from starts near the plain cut. One whose atoms have hopped to other sites could be lower.", "largest_move_as_the_opening_relaxed_A": 0.05}, "free_atom_moment_muB": {"r²SCAN+rVV10": 4.0, "HSE06+rVV10": 4.0, "rev-vdW-DF2": 4.0, "RPBE": 4.0}, "energies": {"barrier_from_above_eV": {"r²SCAN+rVV10": 2.69, "HSE06+rVV10": 3.08, "rev-vdW-DF2": 2.36, "RPBE": 2.73}, "binding_energy_eV": {"r²SCAN+rVV10": 3.47, "HSE06+rVV10": 3.06, "rev-vdW-DF2": 3.37, "RPBE": 2.77}, "top_over_the_free_atom_eV": {"r²SCAN+rVV10": -0.77, "HSE06+rVV10": 0.02, "rev-vdW-DF2": -1.01, "RPBE": -0.04}, "deepest_minimum_over_the_solid_metal_eV": {"r²SCAN+rVV10": 1.42}, "top_over_the_solid_metal_eV": {"r²SCAN+rVV10": 4.11}, "deepest_minimum_over_an_adatom_on_the_perfect_sheet_eV": {"r²SCAN+rVV10": -1.39, "HSE06+rVV10": -2.02, "rev-vdW-DF2": -1.09, "RPBE": -1.2}, "top_over_an_adatom_on_the_perfect_sheet_eV": {"r²SCAN+rVV10": 1.3, "HSE06+rVV10": 1.06, "rev-vdW-DF2": 1.27, "RPBE": 1.53}}, "agreement": {"barrier_from_above": "The 4 functionals span 0.72 eV (27% of r²SCAN+rVV10's value), and agree on the sign.", "binding_energy": "The 4 functionals span 0.70 eV (20% of r²SCAN+rVV10's value), and agree on the sign.", "top_over_the_free_atom": "The 4 functionals span 1.03 eV (134% of r²SCAN+rVV10's value), and differ in sign."}, "rates": {"about": "log₁₀ of the passages a second of an atom at the upper landing, by Arrhenius's law with an assumed, and not calculated, attempt frequency of 10¹³ per second. It leaves out getting away on the far side, and the atom's leaving by easier ways.", "at_100_C": {"r²SCAN+rVV10": -23.3, "HSE06+rVV10": -28.6, "rev-vdW-DF2": -18.9, "RPBE": -23.9, "spread_in_decades": 9.7}, "at_400_C": {"r²SCAN+rVV10": -7.1, "HSE06+rVV10": -10.1, "rev-vdW-DF2": -4.7, "RPBE": -7.4, "spread_in_decades": 5.4}}, "landing_from_above": {"height_A": 2.65, "nearest_neighbours_A": {"S": [2.22, 2.23, 2.24], "Nb": [2.66]}, "guest_hirshfeld_moment_muB": 2.83, "guest_bader_charge_e": 0.79, "largest_move_of_a_sheet_atom_A": 0.15, "cell_moment_muB": {"r²SCAN+rVV10": 3.0, "HSE06+rVV10": 3.0, "rev-vdW-DF2": 3.0, "RPBE": 3.0}, "highest_filled_and_lowest_empty_level_from_the_upper_vacuum_eV": {"r²SCAN+rVV10": [-5.18, -4.08], "HSE06+rVV10": [-5.6, -3.91]}}, "top_of_the_path": {"height_A": 0.64, "nearest_neighbours_A": {"S": [2.19, 2.21, 2.22], "Mo": [2.27, 2.27, 2.28]}, "guest_hirshfeld_moment_muB": 2.35, "guest_bader_charge_e": 0.63, "largest_move_of_a_sheet_atom_A": 0.38, "cell_moment_muB": {"r²SCAN+rVV10": 3.0, "HSE06+rVV10": 3.0, "rev-vdW-DF2": 3.0, "RPBE": 3.0}, "highest_filled_and_lowest_empty_level_from_the_upper_vacuum_eV": {"r²SCAN+rVV10": [-5.92, -5.31], "HSE06+rVV10": [-6.17, -4.74]}, "energy_of_bending_the_sheet_alone_eV": 3.08}, "path": {"about": "From above to below, in r²SCAN+rVV10, without the finer mesh. Energies count from the landing from above, and the images' include the smearing's entropy.", "steps": [{"minimum_eV": 0.0, "height_A": 2.65, "nearest_neighbours_A": {"S": [2.22, 2.23, 2.24], "Nb": [2.66]}}, {"hop": "climbed", "top_eV": 0.6, "images_height_A": [2.65, 2.66, 2.83, 2.89, 2.73, 2.5], "images_eV": [0.0, 0.08, 0.47, 0.6, 0.43, 0.21], "images_cell_moment_muB": [3.0, 3.0, 3.0, 3.0, 3.0, 3.0]}, {"minimum_eV": 0.21, "height_A": 2.5, "nearest_neighbours_A": {"S": [2.15, 2.17, 2.17], "Nb": [3.12]}}, {"hop": "climbed", "top_eV": 0.68, "images_height_A": [2.5, 2.76, 2.89, 2.89, 2.85, 2.93, 2.91, 2.74, 2.48], "images_eV": [0.21, 0.49, 0.67, 0.36, 0.13, 0.44, 0.68, 0.52, 0.27], "images_cell_moment_muB": [3.0, 3.0, 3.0, 3.0, 3.0, 3.0, 3.0, 3.0, 3.0], "its_dips_relaxed": [{"minimum_eV": 0.11, "height_A": 2.84, "nearest_neighbours_A": {"S": [2.23, 2.25, 2.25], "Mo": [2.87]}}]}, {"minimum_eV": 0.27, "height_A": 2.48, "nearest_neighbours_A": {"S": [2.15, 2.16, 2.16]}}, {"hop": "a copy of another by symmetry", "top_eV": 2.68, "images_height_A": [2.48, 2.15, 1.78, 1.48, 1.05, 0.64, 0.25, -0.03], "images_eV": [0.27, 0.58, 0.91, 1.15, 2.02, 2.68, 2.55, 2.52], "images_cell_moment_muB": [3.0, 3.0, 3.0, 3.0, 3.0, 3.0, 3.0, 3.0]}, {"minimum_eV": 2.52, "height_A": 0.03, "nearest_neighbours_A": {"Mo": [2.23, 2.23, 2.24], "S": [2.34, 2.37, 2.37, 2.37, 2.4, 2.4]}}, {"hop": "climbed", "top_eV": 2.68, "images_height_A": [0.03, -0.25, -0.64, -1.05, -1.48, -1.78, -2.15, -2.48], "images_eV": [2.52, 2.55, 2.68, 2.02, 1.15, 0.91, 0.58, 0.27], "images_cell_moment_muB": [3.0, 3.0, 3.0, 3.0, 3.0, 3.0, 3.0, 3.0]}, {"minimum_eV": 0.27, "height_A": -2.48, "nearest_neighbours_A": {"S": [2.15, 2.16, 2.16]}}, {"hop": "a copy of another by symmetry", "top_eV": 0.68, "images_height_A": [-2.48, -2.74, -2.91, -2.93, -2.85, -2.89, -2.89, -2.76, -2.5], "images_eV": [0.27, 0.52, 0.68, 0.44, 0.13, 0.36, 0.67, 0.49, 0.21], "images_cell_moment_muB": [3.0, 3.0, 3.0, 3.0, 3.0, 3.0, 3.0, 3.0, 3.0], "its_dips_relaxed": [{"minimum_eV": 0.11, "height_A": -2.84, "nearest_neighbours_A": {"S": [2.23, 2.25, 2.25], "Mo": [2.87]}}]}, {"minimum_eV": 0.21, "height_A": -2.5, "nearest_neighbours_A": {"S": [2.15, 2.17, 2.17], "Nb": [3.12]}}, {"hop": "a copy of another by symmetry", "top_eV": 0.6, "images_height_A": [-2.5, -2.73, -2.89, -2.83, -2.66, -2.65], "images_eV": [0.21, 0.43, 0.6, 0.47, 0.08, 0.0], "images_cell_moment_muB": [3.0, 3.0, 3.0, 3.0, 3.0, 3.0]}, {"minimum_eV": 0.0, "height_A": -2.65, "nearest_neighbours_A": {"S": [2.22, 2.23, 2.24], "Nb": [2.66]}}], "crosses_this_far_from_the_axis_A": 3.7, "higher_paths_tops_eV": [2.92, 2.94]}, "structures": {"about": "Cartesian positions in Å, from r²SCAN+rVV10, of the guest and of 24 of the sheet's atoms about its way.", "cell": [[14.276, 8.242, 0.0], [-14.276, 8.242, 0.0], [0.0, 0.0, 17.0]], "empty": ["Mo -4.76 2.75 0.00", "S -3.17 1.83 1.55", "S -3.17 1.83 -1.55", "Nb 0.00 0.00 0.00", "S 1.63 -0.94 1.56", "S 1.63 -0.94 -1.56", "Mo -1.59 2.78 0.00", "S 0.00 1.88 1.56", "S 0.00 1.88 -1.56", "Mo -3.18 -5.50 0.00", "Mo 0.00 -5.49 0.00", "Mo -1.61 -2.77 0.00", "S 0.00 -3.66 1.55", "S 0.00 -3.66 -1.55", "Mo 1.61 -2.77 0.00", "Mo -4.78 -2.76 0.00", "S -3.19 -3.68 1.55", "S -3.19 -3.68 -1.55", "Mo -6.36 -0.01 0.00", "S -4.78 -0.92 1.55", "S -4.78 -0.92 -1.55", "Mo -3.20 -0.01 0.00", "S -1.63 -0.94 1.56", "S -1.63 -0.94 -1.56"], "landing_from_above": ["Fe 0.00 -0.02 2.71", "Mo -4.77 2.75 0.00", "S -3.20 1.84 1.57", "S -3.17 1.84 -1.55", "Nb 0.00 -0.01 0.05", "S 1.73 -0.96 1.66", "S 1.61 -0.93 -1.53", "Mo -1.61 2.76 0.02", "S 0.01 1.93 1.65", "S 0.00 1.85 -1.52", "Mo -3.18 -5.51 -0.01", "Mo 0.00 -5.50 0.01", "Mo -1.59 -2.78 0.03", "S 0.00 -3.68 1.58", "S 0.00 -3.66 -1.53", "Mo 1.59 -2.77 0.04", "Mo -4.77 -2.75 -0.01", "S -3.20 -3.70 1.56", "S -3.16 -3.67 -1.55", "Mo -6.36 0.00 -0.02", "S -4.81 -0.92 1.55", "S -4.77 -0.91 -1.57", "Mo -3.21 0.02 0.01", "S -1.74 -0.98 1.66", "S -1.61 -0.93 -1.53"], "top_of_the_path": ["Fe -3.16 -1.82 0.80", "Mo -4.77 2.81 0.00", "S -3.18 2.08 1.67", "S -3.18 1.94 -1.59", "Nb 0.06 0.03 0.06", "S 1.69 -0.95 1.58", "S 1.60 -0.94 -1.57", "Mo -1.60 2.83 0.00", "S 0.02 1.93 1.58", "S -0.02 1.85 -1.57", "Mo -3.18 -5.55 0.05", "Mo 0.05 -5.53 0.00", "Mo -1.29 -2.94 0.13", "S 0.21 -3.80 1.67", "S 0.09 -3.72 -1.59", "Mo 1.65 -2.80 0.00", "Mo -5.05 -2.91 0.12", "S -3.19 -3.83 1.74", "S -3.17 -3.63 -1.34", "Mo -6.40 0.03 0.05", "S -4.91 -0.84 1.74", "S -4.73 -0.93 -1.34", "Mo -3.19 0.35 0.13", "S -1.47 -0.85 1.79", "S -1.66 -0.96 -1.33"]}, "notes_on_the_results": {"doubts": ["The path crosses the sheet about 3.7 Å from the defect's middle, and so beside the opening."]}, "run_times": ["relaxation with r²SCAN+rVV10 in our DFT code (3 atoms): 6 s on 8 vCPUs (AMD EPYC).", "starting structures, relaxed by the learned potential PET-MAD-S 1.6 (81 atoms): 45 s on 4 vCPUs (AMD EPYC).", "r²SCAN+rVV10 relaxations in our DFT code, with searches for lower electronic states, 14 runs (81 to 82 atoms): 160 to 947 s each on 16 vCPUs (AMD EPYC, Intel Xeon).", "a search for resting places and paths, by the learned potential PET-MAD-S 1.6 (82 atoms): 2,263 s on 8 vCPUs (Intel Xeon).", "r²SCAN+rVV10 climbing elastic band in our DFT code, with a search for lower electronic states at its top, 8 runs (82 atoms): 1,285 to 5,788 s each on 16 vCPUs (AMD EPYC, Intel Xeon).", "single points in our DFT code, with searches for lower electronic states, by r²SCAN+rVV10, rev-vdW-DF2, RPBE, 5 runs (1 to 82 atoms): 396 to 1,241 s each on 16 vCPUs (AMD EPYC, AMD EPYC 9755, Intel Xeon).", "HSE06+rVV10 single point in our DFT code, started from r²SCAN+rVV10's, with searches for lower electronic states, 2 runs (82 atoms): 46 to 76 s each on one H100.", "single points in our DFT code, with searches for lower electronic states, by r²SCAN+rVV10 (81 atoms): 423 s on 16 vCPUs (Intel Xeon).", "HSE06+rVV10 single point in our DFT code, started from r²SCAN+rVV10's, with searches for lower electronic states, 2 runs (1 to 81 atoms): 28 to 81 s each on one H200.", "r²SCAN+rVV10 relaxation of the solid metal in our DFT code (1 atoms): 9 s on 8 vCPUs (AMD EPYC)."]}